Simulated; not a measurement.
{"formula": "CaW2B6", "space_group": "Immm", "property": "electric field gradients and quadrupole couplings", "method": {"name": "r²SCAN", "program": "dft", "known_error": "In our tests on 74 crystals, 83 quadrupole couplings of various elements lay typically 10% from the measured ones, and within 25% four times in five, though small ones can be far off."}, "notes": ["The gradients are for atoms at rest. Vzz is the tensor's principal value of largest size. A coupling is the size of eQVzz/h, for the isotope's tabulated quadrupole moment Q (Stone, IAEA, INDC(NDS)-0833, 2021). A site's number counts its element's sites in the structure's order.", "Spin–orbit coupling is left out, which can move the gradients at and beside W. In our tests it moved some heavy elements' by next to nothing, and Bi's in Bi₂Se₃ by over half.", "We haven't compared a gradient at W with measurement, so the known error doesn't cover it."], "caution": "Some of these results are doubtful; see the notes after them.", "values": {"sites": {"Ca": {"Vzz_1e21_V_per_m2": 0.78, "asymmetry": 0.41, "isotope": "43Ca", "quadrupole_coupling_size_MHz": 0.765, "highest_NQR_line_MHz": 0.161}, "W": {"Vzz_1e21_V_per_m2": 16.6, "asymmetry": 0.01}, "B1": {"Vzz_1e21_V_per_m2": -0.76, "asymmetry": 0.51, "Vzz_axis": "along c", "isotope": "11B", "quadrupole_coupling_size_MHz": 0.748, "highest_NQR_line_MHz": 0.39}, "B2": {"Vzz_1e21_V_per_m2": -0.64, "asymmetry": 0.32, "Vzz_axis": "at 29° to its shortest bond (to B)", "isotope": "11B", "quadrupole_coupling_size_MHz": 0.631, "highest_NQR_line_MHz": 0.321}}}, "structure": {"cell": {"a": 3.09, "b": 7.107, "c": 8.516}, "sites": [["Ca", "2a", 0, 0, 0], ["W", "4j", 0.5, 0, 0.3468], ["B", "4h", 0, 0.1731, 0.5], ["B", "8l", 0, 0.2397, 0.3059]], "relaxed_in": "r²SCAN", "starting_structure": "a calculated one, made by putting other elements into a structure from the Materials Project or the Crystallography Open Database and relaxing it with the learned potential PET-OMat"}, "ground_state": {"method": "r²SCAN", "program": "dft", "energy_above_hull_meV_per_atom": 42, "magnetic_order": "none"}, "notes_on_the_results": {"notes": ["By Löwdin's projections, B1's p orbital along the axis of Vzz holds 0.90 electrons, and the two across it 0.85 each on average; B2's p orbital along the axis of Vzz holds 0.92 electrons, and the two across it 0.84 each on average. These counts move charge from anions to cations, so they compare only between sites with like neighbours, and to about 0.03 electron. In our tests an imbalance of under 0.2 electron followed the gradient poorly.", "At Ca and W, a coarser mesh of k-points may change the gradient by up to a quarter, or by 0.04 × 10²¹ V/m² where it is small."]}, "run_times": {"this_property": ["r²SCAN single point with electric field gradients, 2 runs (9 atoms): 8 s (2,187 k-points) and 12 s (4,320 k-points) on 16 vCPUs (AMD EPYC).", "r²SCAN single point (9 atoms, 1,029 k-points): 14 s on 4 vCPUs (AMD EPYC).", "Together these used 6.3 vCPU-minutes."]}}